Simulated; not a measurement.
{"formula": "Rb2SrCeBr8", "space_group": "P2/m", "property": "orbital make-up of the electronic states", "method": {"name": "r²SCAN+rVV10, with Löwdin's projections of the states", "program": "our DFT code", "known_error": "In our tests on 61 crystals, our DFT code and VASP agreed within 0.05 eV on a centre and 1 point on a share nine times in ten, but another choice of orbitals often changes a share by 10 to 60% of itself, and typically moves a centre by 0.1 eV, or by 0.3 for an early metal's d and 0.7 for a metal's p."}, "notes": ["Our DFT code projects the states on free atoms' orbitals, made orthogonal by Löwdin's method, and our own script averages over energy, so counts and shares are approximate.", "A shell's centre is the mean energy of the middle 80% of its filled states, over all its element's atoms, and its marks are the means around their 10% and 90% points. Its count includes its share of the bonds, so a formally empty shell has one too.", "Energies are from the valence-band top, and states are counted down to −12 eV, or −17 for Rb 4p, Ce 5d and Br 4p. A shell may have gaps between its marks, so its centre is a mean and needn't be a level. Weight in a distant band can pull a mark far out, and the centre too.", "The shares of the highest filled and the lowest empty state are means over any states that are degenerate with them. Those within 0.3 eV can differ, since a flatter band nearby can outweigh that state.", "The rest of the states lies in shells that aren't named, such as most elements' outer s, or in no orbital, as between the atoms. Most metals' empty p shells aren't projected on, so their neighbours' counts and shares take in part of that weight.", "The empty d shell of Sr is projected on for the shares, and not for the counts.", "The d shells of Sr and Ce are wide enough to take in part of the neighbours' states, so their weight in the filled states can be too high.", "These states are calculated without spin–orbit coupling, which would split Br 4p, Ce 4f and Rb 4p.", "The remaining notes are on the crystal's structure and ground state.", "r²SCAN leaves the 4f electron of trivalent Ce at the Fermi level, which can make an insulator a metal. A partly filled 4f shell has several states in r²SCAN, and a calculation can end in one that is up to 0.1 eV per atom above the lowest."], "caution": "The crystal's structure or ground state is in some doubt; see the notes after the results.", "structure": {"cell": {"a": 6.369, "b": 9.105, "c": 8.237, "beta": 88.43}, "sites": [["Rb", "2i", 0, 0.2492, 0], ["Sr", "1g", 0.5, 0, 0.5], ["Ce", "1h", 0.5, 0.5, 0.5], ["Br", "2m", 0.2583, 0, 0.2027], ["Br", "2n", 0.2932, 0.5, 0.2094], ["Br", "4o", 0.2427, 0.2741, 0.6233]], "relaxed_in": "r²SCAN+rVV10", "starting_structure": "a calculated one from the Alexandria database"}, "values": {"filled_shells": {"Rb 4p": {"electrons_per_atom": 6.0, "centre_eV": -9.24, "lower_mark_eV": -9.3, "upper_mark_eV": -9.2}, "Ce 5d": {"electrons_per_atom": 2.0, "centre_eV": null, "lower_mark_eV": null, "upper_mark_eV": -1.7}, "Ce 4f": {"electrons_per_atom": 1.0, "centre_eV": -1.3, "lower_mark_eV": -1.7, "upper_mark_eV": -0.7}, "Br 4p": {"electrons_per_atom": 5.5, "centre_eV": -1.35, "lower_mark_eV": -2.5, "upper_mark_eV": -0.3}}, "shares_within_0.3_eV_of_the_valence_band_top_percent": {"Br 4p": 96, "Sr 4d": 2, "Ce 4f": 1, "the rest": 1}, "shares_within_0.3_eV_of_the_conduction_band_bottom_percent": {"Ce 4f": 96, "Br 4p": 4}, "shares_of_the_highest_filled_state_percent": {"Br 4p": 96, "Ce 4f": 2, "the rest": 1}, "shares_of_the_lowest_empty_state_percent": {"Ce 4f": 100}}, "ground_state": {"method": "r²SCAN+rVV10", "program": "our DFT code", "energy_above_hull_meV_per_atom": 104, "magnetic_order": "none"}, "notes_on_the_results": {"notes": ["Part of Ce 5d lies far down, among the s bands, which pull its lower mark down to −13.9 eV, and can pull its centre too, which comes out at −3.54 eV, so neither is given as a value.", "The highest energy at which Rb 4p holds most of the states is −9.09 eV, and the next band begins 6.30 eV above that.", "The remaining notes are on the crystal's structure and ground state.", "Started from a learned potential's guess instead, DFT relaxes the crystal into another form, with space group P2/m and 38.41 Å³ per atom, which is 3 meV per atom lower.", "At its size, the gap in r²SCAN+rVV10 is typically 20 to 40% too narrow, by our tests, and can be under half the real one.", "Its Ce comes out tetravalent, with no moment, which is doubtful in a compound without N, O, F or Cl: in our tests Ce was trivalent in all 30 such compounds that had a gap and a measured structure, though most of their formulas ask for that. So the real crystal, if it exists, may have moments on Ce, and then a narrower gap or none, whatever the method's usual error."]}, "run_times": {"this_property": ["Our DFT code, r²SCAN+rVV10 single point with density of states, 2 runs (12 atoms, 80 k-points, 378-point k-mesh for the density of states): 31 to 61 s each on 16 vCPUs.", "Of these, the runs added for the analysis of the shells (methods run: r²SCAN+rVV10) used 8.3 vCPU-minutes.", "Of these, the runs added for the analysis of the band edges (methods run: r²SCAN+rVV10) used 16 vCPU-minutes.", "A calculation may also rest on runs that weren't added for it."]}}